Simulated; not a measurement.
{"series": "The resistance of grain boundaries in CoSi2 (fluorite): symmetric tilt about [11-2]", "what_changes": "the tilt angle, which is 0° on (1-10). A member keeps its usual name, which may be another description of the same boundary.", "about": "These values are gathered from the members' own records, and the series may have further members that aren't given here. A pair of members is compared in the methods that have both. The methods disagree on it if two put it in opposite orders, each by more than any stated margin, and it's otherwise too close to tell if one is within that margin. Signs are counted likewise. A percentage is null where the mean size is within the margin. Agreement between methods doesn't show that they're right.", "quantities": [{"quantity": "the specific resistance at 300 K, in fΩ m²", "methods_and_checks": [{"for": ["Σ75 (7-51)[11-2] symmetric tilt boundary, at 23.1°", "Σ21 (4-21)[11-2] symmetric tilt boundary, at 44.4°", "Σ11 (113)[1-10] symmetric tilt boundary, at 63.0°", "Σ15 (5-12)[11-2] symmetric tilt boundary, at 78.5°", "Σ59 (7-13)[11-2] symmetric tilt boundary, at 85.1°", "Σ35 (513)[11-2] symmetric tilt boundary, at 122.9°", "Σ7 (321)[-111] symmetric tilt boundary, at 135.6°", "Σ83 (735)[11-2] symmetric tilt boundary, at 143.8°", "Σ29 (423)[11-2] symmetric tilt boundary, at 149.6°"], "about": "Landauer transmission from plane-wave DFT, in r²SCAN, PBEsol and LAK (the meta-GGA of Lebeda, Aschebrock and Kümmel), across one flat, ordered boundary that r²SCAN relaxed from potentials' proposals. The resistance leaves out the perfect crystals' ballistic one. We found no usable measurement of the resistance of a boundary or fault in such a compound. On elemental metals' clean boundaries this method missed its lab check, as in earlier studies, since real polycrystals resisted up to several times as much."}, {"for": ["Σ5 (210)[001] symmetric tilt boundary, at 101.5°"], "about": "Landauer transmission from plane-wave DFT, in r²SCAN, PBEsol and LDA, across one flat, ordered boundary that r²SCAN relaxed from potentials' proposals. The resistance leaves out the perfect crystals' ballistic one. We found no usable measurement of the resistance of a boundary or fault in such a compound. On elemental metals' clean boundaries this method missed its lab check, as in earlier studies, since real polycrystals resisted up to several times as much."}], "members": [{"member": "Σ75 (7-51)[11-2] symmetric tilt boundary, at 23.1°", "note": "Few or none of the search's random starts led straight to this form, so a lower one may well exist.", "r²SCAN": 1.67, "PBEsol": 1.63, "LAK": 1.71}, {"member": "Σ21 (4-21)[11-2] symmetric tilt boundary, at 44.4°", "note": "The bicrystal in which it was searched was distorted even in its grains' middles, so thicker grains may have another form.", "r²SCAN": 1.72, "PBEsol": 1.63, "LAK": 1.8}, {"member": "Σ11 (113)[1-10] symmetric tilt boundary, at 63.0°", "r²SCAN": 1.96, "PBEsol": 1.85, "LAK": 2.05}, {"member": "Σ15 (5-12)[11-2] symmetric tilt boundary, at 78.5°", "note": "Few or none of the search's random starts led straight to this form, so a lower one may well exist.", "r²SCAN": 1.84, "PBEsol": 1.76, "LAK": 1.93}, {"member": "Σ59 (7-13)[11-2] symmetric tilt boundary, at 85.1°", "note": "Few or none of the search's random starts led straight to this form, so a lower one may well exist.", "r²SCAN": 2.02, "PBEsol": 1.96, "LAK": 2.08}, {"member": "Σ5 (210)[001] symmetric tilt boundary, at 101.5°", "note": "Few or none of the search's random starts led straight to this form, so a lower one may well exist. In PBEsol and LDA: the program warned of lost moment. In PBEsol: the program warned of changed spin.", "r²SCAN": 4.65, "PBEsol": 4.88, "LDA": 4.75}, {"member": "Σ35 (513)[11-2] symmetric tilt boundary, at 122.9°", "r²SCAN": 2.9, "PBEsol": 2.76, "LAK": 3.03}, {"member": "Σ7 (321)[-111] symmetric tilt boundary, at 135.6°", "r²SCAN": 1.97, "PBEsol": 1.89, "LAK": 2.07}, {"member": "Σ83 (735)[11-2] symmetric tilt boundary, at 143.8°", "note": "The bicrystal in which it was searched was distorted even in its grains' middles, so thicker grains may have another form.", "r²SCAN": 1.62, "PBEsol": 1.55, "LAK": 1.69}, {"member": "Σ29 (423)[11-2] symmetric tilt boundary, at 149.6°", "r²SCAN": 1.85, "PBEsol": 1.74, "LAK": 1.93}], "agreement": {"margin": 0.02, "all methods": {"on_each_member's_sign": {"agree": 10, "disagree": 0}, "on_each_pair's_order": {"agree": 40, "disagree": 0, "too_close_to_tell": 5}}, "PBEsol against r²SCAN": {"on_each_member's_sign": {"agree": 10, "disagree": 0}, "on_each_pair's_order": {"agree": 42, "disagree": 0, "too_close_to_tell": 3}, "mean_difference": -0.055, "mean_absolute_difference_as_percent_of_the_mean_size": 4.5, "mean_absolute_difference_in_changes_between_members_as_percent_of_their_mean_size": 10.9}, "LAK against r²SCAN": {"on_each_member's_sign": {"agree": 9, "disagree": 0}, "on_each_pair's_order": {"agree": 32, "disagree": 0, "too_close_to_tell": 4}, "mean_difference": 0.0822, "mean_absolute_difference_as_percent_of_the_mean_size": 4.2, "mean_absolute_difference_in_changes_between_members_as_percent_of_their_mean_size": 7.8}}}]}